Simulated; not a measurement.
{"material": "amorphous La₂O₃", "defect": "Tl in place of La", "method": "These results are calculated by density functional theory, in the hybrid HSE06 unless a key names another functional. The film is modelled by 6 periodic cells, with no surface, which were chosen from 9 for a low energy and a wide gap. First the learned potential PET-MAD-S 1.6 quenched them from the melt at about 400 K/ps, with springs to keep hot anions from pairing. r²SCAN then aged each by keeping whichever of over 100 local disturbances lowered it, and r²SCAN+rVV10 relaxed it to zero stress. Plain r²SCAN then relaxed its atoms once more. Each site is a random La atom of a cell. The film only relaxes about the defect, and isn't melted or annealed with it, so an impurity that was there during growth may be bonded otherwise. Our plane-wave PAW DFT code relaxed each charge at fixed volume and spin, first in r²SCAN (500 eV) from distorted starts and from the neighbouring charges' structures, and then in HSE06 (450 eV) from the best of those, at Γ. Spin–orbit coupling and zero-point motion are left out. Charged cells have Kumagai and Oba's correction, and vertical levels that of Gake et al., both in our own code, with the film's dielectric constants from perturbation theory in r²SCAN, at Γ in one to three of its cells.", "known_error": "In our tests, mostly on vacancies, H and main-group guests in oxides and nitrides, a site's thermodynamic level in HSE06 moved by 0.05 eV in VASP at the same structures (root mean square), by 0.2 in a cell four times as large, and by 0.2 with 60% more starts, which moved a mean of six sites by 0.1. Most hardly moved, and a few by 1 eV or more. Those starts moved HSE06's vertical levels by 0.4 eV, and formation energies in both HSE06 and r²SCAN by 0.2, apart from two sites in Si₃N₄. Where we compared them, HSE06's gaps of such cells lay from about 1.5 eV under measured ones (SiO₂ and AlN) to about 1 over (Nb₂O₅), so whether a level near an edge is in a real film's gap isn't settled.", "check_against_measurements": "In HSE06, eleven vertical levels in amorphous oxides were 0.9 eV from measured absorption, photoemission and detrapping energies (root mean square), which misses our bar of 0.6, though an absorption also has the attraction that these leave out. The error in a change was 1.2 eV, against 2.1 for predicting none. HSE06's thermodynamic levels in two silicate glasses failed against redox potentials in melts: under 80% of pairs were in order, and changes were worse than predicting none. A melt compensates each charge and these cells don't, and the errors follow the defect's charge, by about 1 eV for each unit.", "definitions": "A level is the Fermi level at which two relaxed charges are equal in energy, whatever barrier lies between them. A vertical level keeps the atoms of its first charge, and has no attraction between electron and hole. Each method's edges are its own highest filled and lowest empty levels of the same cell with nothing added. They can be tail states, and they and the film's own traps can lie on the miscoordinated atoms that a fast quench leaves. U is the level at which a charge gains an electron less that at which it loses one. It is given only at sites where every carrier is on or beside the defect, and the spin on the Tl changes in both steps with no bond between anions made or broken, so its mean needn't be the difference of the mean levels. A carrier counts as spread if under about half of it lies in a sphere of 15 atoms' volume. So small a cell can't hold a shallow, hydrogen-like state. A state with no unpaired electron is spin-restricted. Each method has its own state of each charge, which is the lowest that it found, except that one with a spread carrier has to be 0.7 eV lower to count, and one with a carrier trapped elsewhere 0.5 eV. Charges that weren't tried can be lower, as the film itself can trap further carriers. A bond is any contact within 0.45 Å of the covalent radii's sum that no third atom bridges at over 80°. Formation energies have the Fermi level at the method's own valence edge, and exchange atoms with hcp Tl and double hcp La. They leave out what the glass itself gained, where undoing the defect shows a gain. If the Tl held all the change, its formal valence would be the charge plus 3. An atom's spin or share is that in its Voronoi cell.", "charges_tried": ["+1", "0", "−1", "−2"], "site": "4 of 6", "place_angstrom": [4.77, 3.44, 4.09], "bonds_of_the_La_that_was_there_in_r2scan": "O at 2.35, O at 2.39, O at 2.41, O at 2.41, O at 2.43, O at 2.49 Å", "the_host_cells_atoms_by_number_of_bonds_in_r2scan": {"La": {"5": 1, "6": 29, "7": 12}, "O": {"3": 2, "4": 48, "5": 13}}, "structure_before_relaxing_made_from_the_r2scan_host": {"lattice_angstrom": [[11.757, 0.444, 0.135], [0.454, 12.668, -0.64], [0.139, -0.635, 12.331]], "positions_angstrom": {"La1": [8.71, 5.43, 1.19], "La2": [9.55, 11.95, 7.87], "La3": [7.86, 2.36, 2.75], "La4": [1.95, 3.36, 6.98], "La5": [11.93, 8.4, 2.04], "La6": [4.25, 1.99, 0.21], "La7": [7.84, 1.66, 11.31], "La8": [10.74, 0.7, 5.07], "La9": [5.92, 7.7, 11.26], "La10": [7.96, 8.59, 8.49], "La11": [1.58, 0.22, 9.69], "La12": [5.89, 8.88, 5.01], "La13": [8.48, 4.96, 9.33], "La14": [11.64, 6.86, 7.69], "La15": [9.58, 9.23, 5.08], "La16": [0.75, 4.05, 10.49], "La17": [1.77, 1.39, 3.23], "La18": [6.97, 2.6, 7.31], "La19": [8.02, 5.66, 5.15], "La20": [7.64, 12.29, 4.85], "La21": [10.27, 7.35, 11.23], "La22": [2.16, 4.77, 1.53], "La23": [5.25, -0.96, 9.1], "La24": [11.74, 10.65, 10.45], "La25": [5.3, 6.48, 2.18], "La26": [1.14, 10.42, 6.13], "La27": [3.4, 10.69, 11.77], "La28": [4.45, 4.34, 10.56], "La29": [5.99, 12.09, 1.92], "La30": [3.02, 10.23, 2.89], "La31": [3.41, 8.79, 8.27], "La32": [8.03, 10.83, 11.3], "La33": [2.44, 7.03, 4.78], "La34": [10.4, 11.67, 1.53], "La35": [8.1, 8.89, 1.88], "La36": [10.56, 2.59, 7.92], "La37": [-0.41, 4.47, 4.18], "La38": [3.42, 0.09, 6.18], "La39": [2.16, 7.85, -0.99], "La40": [11.33, 1.46, 12.9], "La41": [5.42, 6.02, 7.64], "O42": [1.22, 5.28, 5.9], "O43": [2.26, 9.37, 10.19], "O44": [12.27, 3.6, 2.28], "O45": [11.42, 0.79, 2.72], "O46": [8.13, 8.54, 11.21], "O47": [9.83, 7.42, 1.35], "O48": [8.14, 11.16, 1.25], "O49": [3.04, 2.19, 5.17], "O50": [7.15, 7.37, 3.6], "O51": [9.23, 4.46, 3.45], "O52": [9.61, 6.99, 8.87], "O53": [2.68, 3.68, -0.59], "O54": [0.21, 11.49, 8.22], "O55": [11.57, 2.82, 5.55], "O56": [4.14, 5.89, 12.44], "O57": [7.67, 10.12, 3.98], "O58": [8.8, 4.18, 7.06], "O59": [11.78, 2.26, 10.63], "O60": [3.45, 11.12, 7.32], "O61": [9.78, 4.99, 11.3], "O62": [6.14, 4.03, 8.84], "O63": [3.19, -0.22, 2.12], "O64": [0.87, 6.11, 3.08], "O65": [4.05, 6.95, 9.64], "O66": [11.14, 9.86, 0.01], "O67": [1.39, 9.01, 4.0], "O68": [4.2, 7.62, 6.37], "O69": [7.09, 7.39, 6.56], "O70": [13.69, 14.31, 7.12], "O71": [5.5, 10.52, 0.1], "O72": [5.76, 9.51, 9.17], "O73": [6.49, 4.34, 2.66], "O74": [6.12, 1.35, 4.09], "O75": [7.22, -0.28, 10.12], "O76": [0.99, 5.61, 12.44], "O77": [6.4, 1.03, 0.96], "O78": [5.87, 2.76, 11.55], "O79": [8.88, 1.02, 6.71], "O80": [3.78, -0.25, 10.81], "O81": [12.29, 7.08, 9.96], "O82": [5.61, 0.5, 7.2], "O83": [6.84, 6.63, 9.42], "O84": [1.34, 8.31, 6.98], "O85": [6.98, 7.05, 0.62], "O86": [3.42, 2.74, 2.22], "O87": [8.81, 0.43, 3.86], "O88": [9.71, -0.54, 12.38], "O89": [10.12, 6.95, 5.48], "O90": [10.69, 11.2, 5.74], "O91": [6.01, 4.39, 5.95], "O92": [0.95, -0.69, 11.87], "O93": [3.63, 5.39, 3.43], "O94": [8.66, 2.35, 9.26], "O95": [4.29, 8.31, 3.43], "O96": [7.96, 10.53, 6.83], "O97": [9.0, 3.03, 0.78], "O98": [5.02, 11.23, 4.12], "O99": [2.27, 9.46, 0.83], "O100": [10.22, 9.7, 2.94], "O101": [9.67, 10.15, 9.38], "O102": [11.62, 4.51, 8.41], "O103": [2.73, 4.11, 9.02], "O104": [1.92, 11.98, 4.32], "Tl105": [4.77, 3.44, 4.09]}}, "gap_in_hse06_ev": 4.81, "gap_in_r2scan_ev": 3.78, "levels": [{"charges": "+1/0", "above_valence_edge_in_hse06_ev": 0.86, "below_conduction_edge_in_hse06_ev": 3.95, "above_valence_edge_in_r2scan_ev": 0.21, "notes_on_hse06": ["Here the spin changes on the atoms beside the Tl, and hardly on the Tl itself."]}, {"charges": "0/−1", "above_valence_edge_in_hse06_ev": 2.91, "below_conduction_edge_in_hse06_ev": 1.9, "above_valence_edge_in_r2scan_ev": 2.24}, {"charges": "−1/−2", "above_valence_edge_in_hse06_ev": 1.93, "below_conduction_edge_in_hse06_ev": 2.88, "above_valence_edge_in_r2scan_ev": 1.25}, {"charges": "0/−2", "above_valence_edge_in_hse06_ev": 2.42, "below_conduction_edge_in_hse06_ev": 2.39, "above_valence_edge_in_r2scan_ev": 1.74}], "vertical_levels": [{"from_charge": "+1", "to_charge": "0", "above_valence_edge_in_hse06_ev": 2.68, "below_conduction_edge_in_hse06_ev": 2.13}, {"from_charge": "0", "to_charge": "−1", "above_valence_edge_in_hse06_ev": 4.54, "below_conduction_edge_in_hse06_ev": 0.27}, {"from_charge": "−1", "to_charge": "0", "above_valence_edge_in_hse06_ev": 1.1, "below_conduction_edge_in_hse06_ev": 3.72}, {"from_charge": "−1", "to_charge": "−2", "above_valence_edge_in_hse06_ev": 3.31, "below_conduction_edge_in_hse06_ev": 1.51}, {"from_charge": "−2", "to_charge": "−1", "above_valence_edge_in_hse06_ev": 0.71, "below_conduction_edge_in_hse06_ev": 4.1}], "u_by_charge_in_hse06_ev": {"−1": -0.98}, "gained_by_the_glass_itself_in_hse06_ev": 0.09, "gained_by_the_glass_itself_in_r2scan_ev": 0.09, "states_in_hse06": [{"charge": "+1", "unpaired_electrons": 1, "carriers": "on or beside the defect", "lowest_of_the_charges_tried_at_fermi_levels": "below 0.86 eV", "formation_energy_in_r2scan_ev": 7.14, "correction_included_in_hse06_ev": -0.02, "bonds_of_the_added_Tl": "O at 2.12, O at 2.15, O at 2.24, O at 2.42, O at 2.47 Å", "atoms_with_most_spin": [{"atom": "O73", "spin": 0.53, "from_the_added_atom_angstrom": 2.9, "bonds": "La at 2.45, La at 2.57, La at 2.60, La at 2.77 Å"}, {"atom": "O51", "spin": 0.46, "from_the_added_atom_angstrom": 4.6, "bonds": "La at 2.47, La at 2.48, La at 2.49, La at 2.78 Å"}], "other_minima": [{"uncorrected_energy_over_this_in_hse06_ev": 0.28, "unpaired_electrons": 1}], "unpaired_electrons_tried_in_either_method": [1], "starts": {"HSE06": 4, "r²SCAN": 19}, "largest_force_ev_per_angstrom": 0.04, "relaxed_positions_of_atoms_that_moved_over_0.15_angstrom": {"La2": [9.57, 12.14, 7.84], "La3": [7.68, 2.22, 2.53], "La4": [2.22, 3.49, 7.0], "La7": [7.77, 2.02, 10.95], "La8": [10.59, 0.67, 4.97], "La13": [8.62, 5.13, 9.16], "La14": [11.77, 6.89, 7.78], "La16": [0.51, 4.08, 10.69], "La28": [4.62, 4.4, 10.62], "La29": [5.91, 11.94, 1.86], "La32": [8.11, 10.99, 11.27], "La36": [10.72, 2.73, 7.68], "O46": [8.11, 8.63, 11.05], "O51": [9.15, 4.45, 3.3], "O52": [9.7, 7.19, 8.78], "O53": [2.74, 3.83, -0.78], "O55": [11.5, 2.77, 5.4], "O59": [11.89, 2.28, 10.88], "O61": [9.86, 5.01, 11.17], "O62": [6.71, 3.67, 9.26], "O64": [1.03, 6.05, 3.1], "O65": [4.08, 7.03, 9.76], "O69": [7.21, 7.49, 6.47], "O70": [13.85, 14.5, 7.21], "O71": [5.32, 10.42, 0.19], "O73": [6.97, 4.55, 2.75], "O74": [6.0, 1.59, 4.11], "O75": [7.14, -0.06, 10.16], "O77": [6.27, 0.91, 1.03], "O78": [5.86, 2.93, 11.89], "O79": [8.75, 1.02, 6.51], "O87": [8.67, 0.42, 3.7], "O89": [10.11, 6.89, 5.21], "O93": [3.87, 5.19, 3.59], "O94": [9.06, 1.97, 9.04], "O96": [7.87, 10.7, 6.85], "O97": [8.89, 3.03, 0.6], "O99": [2.14, 9.43, 0.93], "O101": [9.62, 10.36, 9.37], "O102": [11.86, 4.54, 8.48], "O103": [3.79, 4.35, 8.37]}}, {"charge": "0", "unpaired_electrons": 0, "lowest_of_the_charges_tried_at_fermi_levels": "above 0.86 eV and below 2.42 eV", "formation_energy_in_r2scan_ev": 7.35, "bonds_of_the_added_Tl": "O at 2.17, O at 2.19, O at 2.26, O at 2.45, O at 2.45, O at 2.52 Å", "other_minima": [{"uncorrected_energy_over_this_in_hse06_ev": 0.13, "unpaired_electrons": 0}, {"uncorrected_energy_over_this_in_hse06_ev": 0.21, "unpaired_electrons": 0}], "unpaired_electrons_tried_in_either_method": [0], "starts": {"HSE06": 3, "r²SCAN": 17}, "largest_force_ev_per_angstrom": 0.016, "relaxed_positions_of_atoms_that_moved_over_0.15_angstrom": {"La2": [9.56, 12.1, 7.83], "La3": [7.55, 2.2, 2.54], "La4": [2.23, 3.49, 7.0], "La7": [7.76, 1.96, 11.0], "La8": [10.63, 0.68, 4.96], "La13": [8.6, 5.08, 9.22], "La16": [0.51, 4.09, 10.67], "La28": [4.62, 4.38, 10.62], "La29": [5.88, 11.94, 1.88], "La36": [10.7, 2.71, 7.69], "O46": [8.09, 8.6, 11.07], "O49": [3.2, 2.32, 5.13], "O51": [9.29, 4.75, 3.33], "O52": [9.65, 7.13, 8.82], "O53": [2.73, 3.82, -0.77], "O59": [11.86, 2.29, 10.87], "O62": [6.71, 3.62, 9.3], "O70": [13.94, 14.48, 7.19], "O71": [5.29, 10.4, 0.12], "O73": [6.43, 4.25, 2.93], "O74": [5.97, 1.21, 4.02], "O75": [7.13, -0.11, 10.14], "O77": [6.25, 0.89, 0.98], "O78": [5.83, 2.87, 11.87], "O79": [8.76, 1.02, 6.51], "O87": [8.73, 0.45, 3.69], "O94": [9.03, 1.94, 9.08], "O97": [8.86, 3.04, 0.67], "O101": [9.61, 10.32, 9.38], "O102": [11.85, 4.52, 8.47], "O103": [3.78, 4.32, 8.39]}}, {"charge": "−1", "unpaired_electrons": 1, "carriers": "on or beside the defect", "formation_energy_in_r2scan_ev": 9.59, "correction_included_in_hse06_ev": 0.1, "bonds_of_the_added_Tl": "O at 2.28, O at 2.29, O at 2.33, O at 2.40 Å", "atoms_with_most_spin": [{"atom": "Tl105", "spin": 0.38}, {"atom": "O93", "spin": 0.2, "from_the_added_atom_angstrom": 2.3, "bonds": "Tl at 2.29, La at 2.37, La at 2.47, La at 2.48 Å"}, {"atom": "O74", "spin": 0.17, "from_the_added_atom_angstrom": 2.4, "bonds": "La at 2.39, La at 2.40, Tl at 2.40, La at 2.50 Å"}, {"atom": "O49", "spin": 0.1, "from_the_added_atom_angstrom": 2.3, "bonds": "Tl at 2.28, La at 2.39, La at 2.39, La at 2.40 Å"}], "other_minima": [{"uncorrected_energy_over_this_in_hse06_ev": 0.07, "unpaired_electrons": 1}], "unpaired_electrons_tried_in_either_method": [1], "starts": {"HSE06": 2, "r²SCAN": 21}, "largest_force_ev_per_angstrom": 0.026, "relaxed_positions_of_atoms_that_moved_over_0.15_angstrom": {"La1": [8.77, 5.42, 1.34], "La2": [9.56, 12.3, 7.81], "La3": [7.38, 2.21, 2.41], "La4": [2.51, 3.51, 7.09], "La7": [7.92, 2.16, 11.02], "La8": [10.47, 0.7, 4.94], "La10": [8.03, 8.78, 8.46], "La13": [8.69, 5.1, 9.02], "La15": [9.45, 9.55, 5.13], "La16": [0.49, 4.07, 10.77], "La18": [6.77, 2.6, 7.63], "La19": [8.44, 6.03, 5.32], "La20": [7.41, 12.46, 4.81], "La25": [5.43, 6.39, 2.24], "La28": [4.73, 4.34, 10.66], "La29": [5.89, 11.81, 1.89], "La32": [8.07, 11.08, 11.21], "La36": [11.0, 2.88, 7.68], "La37": [-0.15, 4.34, 4.21], "O42": [1.42, 5.23, 5.94], "O46": [8.1, 8.73, 11.01], "O48": [8.09, 11.1, 1.09], "O49": [2.9, 2.21, 5.12], "O51": [9.59, 5.12, 3.49], "O52": [9.72, 7.22, 8.89], "O53": [2.77, 3.79, -0.84], "O55": [11.55, 2.63, 5.38], "O57": [7.53, 10.3, 3.85], "O58": [10.11, 4.85, 6.97], "O59": [11.83, 2.24, 10.88], "O61": [9.85, 4.98, 11.13], "O62": [6.84, 3.73, 9.66], "O63": [3.09, -0.34, 2.14], "O64": [1.02, 6.07, 3.11], "O69": [7.22, 7.72, 6.5], "O70": [13.95, 14.52, 7.22], "O71": [5.25, 10.31, 0.17], "O73": [6.85, 4.47, 2.47], "O74": [5.8, 1.2, 3.9], "O75": [7.15, 0.16, 10.02], "O76": [1.05, 5.6, 12.58], "O77": [6.17, 0.77, 0.92], "O78": [5.88, 2.77, 11.94], "O79": [8.52, 1.12, 6.53], "O81": [12.28, 6.97, 10.11], "O82": [5.41, 0.63, 7.2], "O83": [6.97, 6.67, 9.33], "O87": [8.61, 0.55, 3.64], "O89": [10.24, 7.54, 5.74], "O90": [10.68, 11.42, 5.75], "O91": [7.17, 4.68, 6.82], "O94": [9.08, 2.39, 8.93], "O96": [7.89, 10.85, 6.81], "O98": [4.86, 11.17, 4.16], "O99": [2.09, 9.36, 0.89], "O101": [9.58, 10.5, 9.3], "O102": [12.39, 4.49, 8.62], "O103": [4.47, 3.99, 8.13], "Tl105": [4.6, 3.28, 4.05]}}, {"charge": "−2", "unpaired_electrons": 0, "carriers": "on or beside the defect", "lowest_of_the_charges_tried_at_fermi_levels": "above 2.42 eV", "formation_energy_in_r2scan_ev": 10.84, "correction_included_in_hse06_ev": 0.32, "bonds_of_the_added_Tl": "O at 2.45, O at 2.47 Å", "unpaired_electrons_tried_in_either_method": [0, 2], "starts": {"HSE06": 2, "r²SCAN": 31}, "largest_force_ev_per_angstrom": 0.007, "relaxed_positions_of_atoms_that_moved_over_0.15_angstrom": {"La1": [8.76, 5.4, 1.35], "La2": [9.55, 12.3, 7.81], "La3": [7.33, 2.21, 2.43], "La4": [2.5, 3.49, 7.09], "La7": [7.9, 2.13, 11.05], "La8": [10.52, 0.7, 4.94], "La10": [8.02, 8.78, 8.46], "La13": [8.68, 5.1, 9.03], "La15": [9.45, 9.55, 5.14], "La16": [0.49, 4.08, 10.79], "La18": [6.78, 2.59, 7.64], "La19": [8.42, 6.03, 5.34], "La20": [7.44, 12.46, 4.8], "La28": [4.73, 4.33, 10.64], "La29": [5.89, 11.79, 1.9], "La32": [8.06, 11.07, 11.22], "La36": [11.0, 2.87, 7.7], "La37": [-0.19, 4.34, 4.25], "La40": [11.23, 1.36, 13.01], "O42": [1.43, 5.23, 5.95], "O46": [8.1, 8.72, 10.99], "O48": [8.09, 11.08, 1.1], "O49": [2.86, 2.16, 5.17], "O51": [9.54, 5.07, 3.52], "O52": [9.7, 7.21, 8.89], "O53": [2.77, 3.81, -0.83], "O55": [11.54, 2.64, 5.42], "O56": [4.29, 5.89, 12.41], "O57": [7.53, 10.29, 3.86], "O58": [10.12, 4.85, 6.97], "O59": [11.85, 2.25, 10.93], "O61": [9.86, 4.98, 11.15], "O62": [6.85, 3.7, 9.67], "O63": [3.1, -0.34, 2.13], "O69": [7.19, 7.7, 6.51], "O70": [13.92, 14.52, 7.26], "O71": [5.25, 10.32, 0.09], "O72": [5.77, 9.6, 9.04], "O73": [6.82, 4.5, 2.39], "O74": [5.87, 1.04, 3.85], "O75": [7.15, 0.14, 10.02], "O76": [1.08, 5.62, 12.58], "O77": [6.18, 0.77, 0.9], "O78": [5.86, 2.76, 11.93], "O79": [8.54, 1.14, 6.54], "O81": [12.26, 6.97, 10.12], "O82": [5.43, 0.62, 7.21], "O84": [1.39, 8.33, 7.12], "O87": [8.68, 0.58, 3.62], "O89": [10.22, 7.53, 5.74], "O90": [10.68, 11.42, 5.75], "O91": [7.2, 4.69, 6.88], "O94": [9.08, 2.37, 8.96], "O96": [7.92, 10.82, 6.81], "O98": [4.83, 11.14, 4.18], "O99": [2.1, 9.37, 0.89], "O101": [9.58, 10.49, 9.31], "O102": [12.39, 4.49, 8.64], "O103": [4.48, 3.97, 8.14], "Tl105": [4.75, 3.48, 4.32]}}]}